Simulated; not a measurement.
{"formula": "KNF6", "space_group": "R-3m", "property": "relaxed structure and formation energy", "method": {"name": "r²SCAN", "program": "dft", "known_error": "On oxides and halides in our tests, it missed measured formation enthalpies by 0.07 eV per atom and volumes by 1% on average. Its competing phases and elements may have used any of our builds. Put on one zero, their energies agreed within 0.13 meV per atom in nine of ten, but about one magnetic run in fifty ended in another state."}, "notes": ["A learned potential took the relaxation's first steps, and DFT finished it. No distortion of lower symmetry was looked for, except any that an order of spins or orbitals brings, so the crystal may be unstable against one.", "The hull is built from a list of measured and predicted phases of these elements, in the same method. Most of those were relaxed by a learned potential and then loosely by DFT, which in a few left the potential's cell as it was.", "The formation energy is relative to bcc K, N₂ molecules and F₂ molecules.", "Our list of phases has no other structure of this formula, so none was compared.", "The gap of a halide in r²SCAN is typically 25 to 35% too narrow, by our tests."], "values": {"formation_energy_eV_per_atom": -0.798, "energy_above_hull_meV_per_atom": 251, "cohesive_energy_eV_per_atom": 2.16, "band_gap_eV": 2.39, "gap_is_direct": false, "least_direct_gap_eV": 2.5, "density_g_per_cm3": 2.73, "volume_Å3_per_atom": 12.72, "magnetic_order": "none", "dimensions_of_bonding": 3, "is_polar": false, "nearest_neighbours_Å": {"N–F": 1.56, "K–F": 2.9}, "neighbours": {"K": "12 F at 2.90 Å", "N": "6 F at 1.56 Å", "F": "1 N at 1.56 Å and 2 K at 2.90 Å"}, "lowest_mixture_of_other_formulas": [{"formula": "KF3", "space_group": "Pnma", "share_of_atoms": 0.5, "formation_energy_eV_per_atom": -1.571, "structure_is_by_analogy": true}, {"formula": "NF3", "space_group": "Pnma", "share_of_atoms": 0.5, "formation_energy_eV_per_atom": -0.527, "structure_is_from": "Alexandria"}], "energy_above_that_mixture_meV_per_atom": 251}, "structure": {"cell": {"a": 5.112, "c": 13.491}, "sites": [["K", "3a", 0, 0, 0], ["N", "3b", 0, 0, 0.5], ["F", "18h", 0.1442, 0.8558, 0.4333]], "relaxed_in": "r²SCAN", "before_relaxation": {"source": "a calculated one, made by putting other elements into a structure from the Materials Project or the Crystallography Open Database and relaxing it with the learned potential PET-OMat", "space_group": "R-3m", "cell": {"a": 5.229, "c": 13.965}, "sites": [["K", "3a", 0, 0, 0], ["N", "3b", 0, 0, 0.5], ["F", "18h", 0.1433, 0.8567, 0.4346]]}}, "notes_on_the_results": {"notes": ["No moments survive from a start with parallel spins.", "The band gap is indirect, from the zone-boundary point k = (0, 0, 1.5) to Γ. The least direct gap lies at Γ. Here k is in the reciprocal axes of the conventional cell."]}, "run_times": {"relaxation_and_ground_state": ["r²SCAN single point, 2 runs (8 atoms): 5 s (108 k-points, spin-polarised) and 7 s (432 k-points) on 4 vCPUs (Intel Xeon 6975P-C).", "r²SCAN relaxation (8 atoms, 108 k-points, 5 steps): 6 s on 4 vCPUs (Intel Xeon 6975P-C).", "r²SCAN single point with band energies, 2 runs (8 atoms, 108 k-points): 3 s (bands at 6 k-points) and 4 s (bands at 66 k-points) on 4 vCPUs (AMD EPYC).", "Together these used 1.7 vCPU-minutes."]}}